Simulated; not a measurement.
{"material": "bilayer Ge₃As₂Te₆", "family": "van der Waals bilayers", "design": {"layer": "Ge3As2Te6"}, "method": "The DFT code. r²SCAN+rVV10 with PAW at 500 eV (700 eV for the lattice) and 0.1 eV of Gaussian smearing, on two layers in about 14 Å or more of vacuum. The lattice and atoms are relaxed, and again with the layers pressed up to 1.2 Å closer, and the lower minimum is kept. Then one layer is moved in steps of 0.1 to 0.25 Å, and the planes of atoms are nudged. Band gaps are found on a k-mesh, where any spin–orbit shift is r²SCAN's, and any shift to HSE06 is interpolated from a mesh that may be coarser.", "check_against_measurements": {"summary": "Against the shear modes of few-layer graphene, hBN and 18 stacks of chalcogenides, measured by Raman scattering or pump and probe, the mean shear stiffness was 38% off in a change between two of them, and it met the check's bar only without Bi₂Te₃ (Zhao et al., 2014), which had been set aside beforehand. It was too low in every case, and by 26 to 62% in the tellurides, among them MnBi₂Te₄ (Bartram et al., 2022), the only magnet or ternary, and one crystal's softer direction was threefold off (Froehlicher et al., 2017). Against breathing modes the normal stiffness was too low in 17 of 20 crystals, and most of its error is from Bi₂Te₃ and MnBi₂Te₄, whose measurements others contradict. The gap was 0.15 Å wider on average than 26 bulk crystals' (Crystallography Open Database), or 0.08 Å without the four whose outermost atoms are pnictogens. The work of separation missed its bar, and at 0.19 J/m² off in a change did no better than predicting none.", "properties": {"shear stiffness": {"bar": "met", "least_change_taken_as_resolved": "40%"}, "normal stiffness": {"bar": "missed, with an error in a change of 76% on all 20 crystals, against a bar of 28%, and 104% for predicting no change", "least_change_taken_as_resolved": "80%"}, "gap between the layers": {"bar": "missed, with an error in a change of 0.33 Å, against a bar of 0.15, and 0.64 for predicting no change", "least_change_taken_as_resolved": "0.35 Å"}}, "failed": {"work of separation": "an error in a change of 0.19 J/m², against a bar of 0.10 and 0.19 for predicting no change"}}, "no_result": "The stack is not at a minimum: its energy falls as some of its planes move.", "run_times": ["r²SCAN+rVV10 relaxation of the lattice in the DFT code, 2 runs (22 atoms): 312 to 400 s each on 16 vCPUs (AMD EPYC, Intel Xeon).", "r²SCAN+rVV10 relaxation, 3 runs (11 to 22 atoms): 21 to 36 s each on 16 vCPUs (AMD EPYC).", "r²SCAN+rVV10 single points, 19 runs (22 atoms): 65 to 2,311 s each on 16 vCPUs (AMD EPYC, Intel Xeon)."]}